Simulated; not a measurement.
{"formula": "Zr3Pt2CuAl3", "space_group": "P-62m", "property": "optical response and colour of a metal", "method": {"name": "r²SCAN", "program": "dft", "known_error": "In our tests on 21 metals, its reflectance near 633 nm missed the measured one by 4 percentage points in the median, but by 19 to 28 in copper, TiN and AuAl₂, and in an earlier test by 38 in VN."}, "notes": ["The spectrum is that of independent particles, without local fields or spin–orbit coupling. The free electrons' damping isn't calculated, but taken as 0.1 eV. The transitions between bands are smeared by 0.1 eV, and their lifetimes, which would smooth peaks and dips, are left out.", "A reflectance is a flat surface's at normal incidence, and the colour is that of its mirror reflection in daylight. They and ε are means over polarisations. The film is free-standing and has that mean ε, and the sunlight is AM1.5G. The sphere is far smaller than the wavelength, and a value for a range is a mean over photon energy.", "The lowest plasmon is taken as the first energy at which ε₁ rises through zero with an ε₂ under 2, or under 5 if that zero is sharp. The strongest peak of energy loss can lie far higher. Over 8 eV ε₁ often grazes zero, so the plasmon can be many eV wide, and another zero could have counted. Its energy hasn't been tested against measurement."], "structure": {"cell": {"a": 6.94, "c": 3.75}, "sites": [["Zr", "3f", 0.4065, 0, 0], ["Pt", "2d", "1/3", "2/3", 0.5], ["Cu", "1a", 0, 0, 0], ["Al", "3g", 0.7575, 0, 0.5]], "relaxed_in": "r²SCAN", "starting_structure": "a calculated one from the Open Quantum Materials Database"}, "values": {"unscreened_plasma_energy_of_free_electrons_eV": 2.45, "least_unscreened_plasma_energy_over_polarisations_eV": 1.43, "polarisation_of_plasmon_and_onset": "along c", "lowest_plasmon_eV": 16.43, "interband_onset_eV": null, "reflectance_percent": {"450 nm": 56, "550 nm": 56, "633 nm": 60, "650 nm": 61}, "permittivity_at_633_nm": {"ε1": -2.0, "ε2": 27}, "interband_ε2": {"0.5 eV": 45, "0.75 eV": 50, "1 eV": 45, "1.25 eV": 35, "1.5 eV": 35, "2 eV": 26, "3 eV": 12, "5 eV": 11}, "plasmonic_quality_−ε1/ε2_at_633_nm": 0.07, "colour_CIELAB": {"L*": 81, "a*": 1, "b*": 2, "C*": 2}, "sunlight_absorbed_by_an_opaque_piece_percent": 41, "daylight_through_a_10_nm_film_percent": 19, "width_of_hyperbolic_range_eV": 0.03, "absorption_of_a_small_sphere_in_water_um2_per_um3": {"400 to 700 nm": 15, "700 to 1350 nm": 3.7}, "mean_interband_ε2_from_800_to_2500_nm": 42}, "ground_state": {"method": "r²SCAN", "program": "dft", "energy_above_hull_meV_per_atom": 38, "magnetic_order": "none"}, "notes_on_the_results": {"notes": ["The free electrons' plasma energy is 2.45 eV (1.4 across c and 3.7 along c). The plasmon is given for light polarised along c, where the crystal conducts best. That polarisation's ε₁ first rises through zero at 0.48 eV, but with an ε₂ of 52 that is too damped to count as a plasmon. The lowest zero that is sharp, or has little loss, is the plasmon at 16.43 eV.", "Up to 8 eV, the mean ε₂ of the transitions between bands has local peaks of 50 at 0.8 eV, 12 at 4.7 eV and 7.4 at 7.3 eV. For light polarised along c, the ε₂ of the transitions between bands is already over 1 at 0.3 eV, the lowest energy that is looked at, so no onset is given. A clear window, in which it stays under 1 just above the plasmon, is looked for only where the plasmon lies under 5 eV.", "Between 0.5 and 5 eV, a small sphere of it in water absorbs with its most prominent peak at 4.22 eV, where its cross-section for each volume is 41 μm² per μm³ and ε is −1.2 + 8.2i for the polarisation that absorbs most. The sphere's plasmon needs ε₁ near −3.5 and a small ε₂.", "From 0.76 eV to 1.21 eV, ε₁ is negative for one polarisation and positive for another, and that is the widest of several such stretches. But to count as hyperbolic it has to be larger in size than ε₂ in both, and no such range is 0.05 eV wide. Within that stretch it comes nearest at 0.96 eV, where ε is 26 + 50i across c and −13 + 43i along c."]}, "run_times": {"this_property": ["r²SCAN single point with independent-particle optics (9 atoms, 588 k-points, 123 bands, k·p interpolation between the k-points): 86 s on 4 vCPUs (AMD EPYC)."]}}